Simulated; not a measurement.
{"formula": "Mg5Pd6Zn", "space_group": "Immm", "property": "orbital make-up of the electronic states", "method": {"name": "r²SCAN, with Löwdin's projections of the states", "program": "our DFT code", "known_error": "In our tests on 61 crystals, our DFT code and VASP agreed within 0.05 eV on a centre and 1 point on a share nine times in ten, but another choice of orbitals often changes a share by 10 to 60% of itself, and typically moves a centre by 0.1 eV, or by 0.3 for an early metal's d and 0.7 for a metal's p."}, "notes": ["Our DFT code projects the states on free atoms' orbitals, made orthogonal by Löwdin's method, and our own script averages over energy, so counts and shares are approximate.", "A shell's centre is the mean energy of the middle 80% of its filled states, over all its element's atoms, and its marks are the means around their 10% and 90% points. Its count includes its share of the bonds, so a formally empty shell has one too.", "In our tests against measurement (in arXiv:1505.05245 and arXiv:2007.11150), r²SCAN put the d states of Zn and Cd 1.6 to 3.2 eV too high.", "Energies are from the Fermi level, and states are counted down to −12 eV, or −17 for Zn 3d. A shell may have gaps between its marks, so its centre is a mean and needn't be a level. Weight in a distant band can pull a mark far out, and the centre too.", "Densities of states are of both spins, and are converged to about 5%, except beside narrow peaks and in dips. Those at the Fermi level are averaged over about 0.1 eV, so beside a steep edge they take in its tail."], "caution": "Some of these results are doubtful; see the notes after them.", "structure": {"cell": {"a": 4.439, "b": 6.216, "c": 13.322}, "sites": [["Mg", "2a", 0, 0, 0], ["Mg", "4i", 0, 0, 0.3316], ["Mg", "4j", 0.5, 0, 0.1659], ["Pd", "4h", 0, 0.2423, 0.5], ["Pd", "8l", 0, 0.2542, 0.1639], ["Zn", "2d", 0.5, 0, 0.5]], "relaxed_in": "r²SCAN", "starting_structure": "a calculated one from the Alexandria database"}, "values": {"filled_shells": {"Pd 4d": {"electrons_per_atom": 9.6, "centre_eV": -3.28, "lower_mark_eV": -4.6, "upper_mark_eV": -2.1}, "Zn 3d": {"electrons_per_atom": 10.0, "centre_eV": -7.31, "lower_mark_eV": -7.4, "upper_mark_eV": -6.8}}, "states_at_the_fermi_level_per_eV_per_atom": 0.39, "mean_states_per_eV_per_atom_in_ranges_from_the_fermi_level": {"−1.5 to 0 eV": 0.24, "−0.3 to 0 eV": 0.43, "0 to 0.3 eV": 0.36, "0 to 1.5 eV": 0.31}, "shares_at_the_fermi_level_percent": {"Pd 4d": 29, "the rest": 70}, "states_at_the_fermi_level_per_eV_per_atom_of_its_element": {"Pd 4d": 0.23, "Zn 3d": 0.006}}, "ground_state": {"method": "r²SCAN", "program": "our DFT code", "energy_above_hull_meV_per_atom": 5, "magnetic_order": "none"}, "notes_on_the_results": {"notes": ["Within 1.5 eV of the Fermi level the density of states, per eV and atom and averaged over about 0.1 eV, is highest (0.44) at −0.15 eV. Within 1.5 eV of the Fermi level it is lowest (0.16) at −0.55 eV.", "The rest of the states lies in shells that aren't named, such as most elements' outer s, or in no orbital, as between the atoms. At the Fermi level it is so large that the named shells are a poor description. Most metals' empty p shells aren't projected on, so their neighbours' counts and shares take in part of that weight."]}, "run_times": {"this_property": ["Our DFT code, r²SCAN single point with density of states (12 atoms, 9×9×9 k-mesh, 16×16×16 k-mesh for the density of states): 60 s on 16 vCPUs (AMD EPYC)."]}}